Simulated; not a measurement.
{"defect": "a vacancy of O", "passivant": "2 H", "place": "5.6 Å into the amorphous SiO₂ from interface 1, strained Si₀.₅Ge₀.₅(001) under SiO₂", "stack": "SiO₂ on strained Si₀.₅Ge₀.₅(001)", "series": ["the passivants of one O vacancy (at O153, a vacancy of O) in a stack of SiO₂ on strained Si₀.₅Ge₀.₅(001), by the passivant", "2 H at the O vacancy of amorphous SiO₂ in a stack of SiO₂ on strained Si₀.₅Ge₀.₅(001), by its depth at interface 1, strained Si₀.₅Ge₀.₅(001) under SiO₂", "2 H, at the vacancy that O153 leaves in a stack of SiO₂ on Si(001) (model 3), and in stacks of the same bonding, by the channel's share of Ge"], "model": "The clean cell has 208 atoms and is 10.9 × 10.9 Å in the plane. It repeats 18 Å of Si₀.₅Ge₀.₅ and 12 Å of amorphous SiO₂, with no vacuum. In the plane the Si₀.₅Ge₀.₅ has r²SCAN's lattice constant of Si (a = 5.444 Å). The alloy is ordered, but its atoms that bond to the film's anions are all Si, and so are those that bear H. Its band edges are those of a 16-atom cell, which in r²SCAN lay within 0.06 eV (about 10% of the gap) of the mean of six random 64-atom ones. The film is one small, fully bonded network of about 2.2 g/cm³, which stands in for the glass. The channel's atoms with one, two and three bonds to O number 2, 5 and 2 at interface 1, and 2, 5 and 0 at interface 2. The cell has the bonds of a model of SiO₂ on Si(001). That is one of 48 networks that were annealed by switching bonds under a model of springs, with six H atoms on chosen sorts of site. The learned potential PET-MAD relaxed the lowest, and r²SCAN chose among eight for a low energy, a clean gap, a small field in the channel and a usual density. The cell was aged until 47 anneals and pushes with PET-MAD proposed nothing that r²SCAN put 0.01 eV lower. r²SCAN then relaxed its atoms and its period. A real interface has many local structures, and this is only one. The disorder of so small a cell leaves a built-in field of about 0.5 V/nm in the film, in HSE06, which shifts its levels with depth.", "method": "Plane-wave PAW DFT in our DFT code, with waves that fade out about a cutoff of 510 eV and end at 561, the one k-point (¼, ¼, ¼) and 0.01 eV of Gaussian smearing. The meta-GGA r²SCAN and the screened hybrid HSE06 each relaxed all the atoms, at a fixed lattice. The learned potential PET-MAD, which knows no charge, relaxed 48 starts of the bare defect and 52 with the passivant, and proposed their forms. Rough neutral single points, and then the relaxed states' orbitals, suggested which charges could be stable with the Fermi level between about -1.7 and 2.4 eV on HSE06's scale below. No charge past ±4 was tried, nor past ±2 in a cell that differs from the clean one only by an O atom or an added H. r²SCAN relaxed the likeliest forms, and any that were built by rule, with the charge +2, +1 or 0 when bare and +2 or 0 with the passivant. In each charge that the bare defect or the passivated one held, it also relaxed any new form among the lowest two that another learned potential found from those forms and 32 or more distortions. For the bare and the passivated defect that search had two rounds, whose starts and forms are counted together, repeats included. The second had more and other distortions, and handed up to twice as many forms to r²SCAN. HSE06 relaxed the lowest of them, and further starts. Each charge's lowest state was then solved again with a free spin and a search for lower electronic states. A charge counts only if it stays at the defect, and its periodic images are removed by this study's own solution of Komsa and Pasquarello's model for layered dielectrics. The single points are only of the charges that HSE06 holds. So small a cell can't show a shallow level. A layer's band edges are calculated apart, in the same functional on a k-mesh, and lined up by the potential at its inner atoms. They are the bulk material's, and lack a thin layer's confinement, though a monolayer's are those of the lone sheet. A crystal's have r²SCAN's shift from spin–orbit coupling, which nothing else has, and a glass's lie in the tails of its bands. No energy has vibrations or temperature.", "known_errors": "Against 10 measured activation energies of H₂'s reaction with dangling bonds and of the H's loss, with zero-point terms, HSE06 was 0.35 eV off on average (16% of their size). That missed our marks, but beat predicting no change between like cases. The others' mean misses were: HISS 0.36 eV (17%), r²SCAN 0.39 eV (18%). At the Si and Ge of a channel, its barriers counted from H₂ in the gas were on average 0.33 eV too low (21%), and its energies to free an H atom 0.48 eV too high (18%). Some of the measured barriers count from H₂ dissolved in the oxide, which could move that first error by 0.1 eV (6%) either way. Those are all in Si, SiGe, SiC or SiO₂, and no other material's, passivant's or step's energy was checked. r²SCAN's anharmonic X–H stretches were on average 2.6% from 12 measured ones, some of them on free surfaces. That failed our check, as it did no better between like cases than predicting no change. Against 10 measured levels of dangling bonds at Si and SiC under SiO₂, HSE06 was 0.58 eV off on average (28% of the gap). That failed our check, as it did no better between like cases than predicting no change. On Si its +1/0 levels were on average 0.31 eV too low (28%), and its 0/−1 levels 0.13 eV too high (12%). On SiC those of a C adatom over a second-layer C, which may not be the measured centre, were 2.01 eV too high (62%). Against 46 measured levels of main-group defects in bulk crystals, placed in the middle of such stacks' channels, HSE06 gave a value for 43, and was 0.13 eV off on average (7% of the gap). That missed our marks, but beat predicting no change between like cases. Against 24 measured levels of transition metals placed likewise, HSE06 was 0.18 eV off on average (13% of the gap). That passed our check. Against 9 measured levels in insulators, which are less surely assigned, HSE06 gave a value for 7, and was 0.54 eV off on average (8% of the insulator's calculated gap), mostly too low. That missed our marks, but beat predicting no change between like cases. Against 36 measured valence offsets at insulators, HSE06 was 0.73 eV off on average (36% of their size), mostly too low. That missed our marks, but beat predicting no change between like cases. HSE06's isotropic hyperfine couplings were a median of 22% from 9 measured ones. That missed our marks, but beat predicting no change between like cases. This stack's HSE06 barrier for electrons from Si₀.₅Ge₀.₅ into amorphous SiO₂, as a mean over its interfaces, is 0.70 eV (23%) under one laboratory's measurement. A 4×4 k-mesh moved r²SCAN's formation energies of seven defects by up to 0.03 eV (about 1%) in a stack on Si that is 12 Å wide, and a Si vacancy's by 0.18 eV (about 5%) in one of 11 Å. The search for forms had one round unless the method says two, and it can miss a lower one, above all in a glass. After one round, a harder search put some charge over 0.1 eV lower in r²SCAN in 18 of 70 random defects, by 0.55 eV on average (19% of those formation energies) and up to 1.3. After two, a third round did so in 8 of 50 others, by 0.47 eV on average (23% of those formation energies) and up to 1.0. A state with fewer than two unpaired electrons had our DFT code's light search for lower electronic states, and its standard one lowered none of 180 such states. In 139 defects, VASP's r²SCAN levels on the same structures differed by 0.02 eV on average (0.8% of the first layer's HSE06 gap). In 73 cases drawn at random, a wider search from another seed found a passivated form over 0.1 eV lower in r²SCAN for 21, by up to 3.44 eV (74% of its binding energy). In 69 cases, VASP's r²SCAN binding energy on the same structures differed by 0.03 eV on average (0.5%).", "notes": ["The lone interstitial: In HSE06's charge +1 it brings the new bond O180–H209. In HSE06's charge −1 it brings the new bond Si136–H209.", "Bare: Other charges were tried only in r²SCAN, which gave none that HSE06 took up. This cell can't show a shallow level.", "Bare: The defect may have further levels in its own layer's wider gap, since a charge whose orbital lies in the bands of Si₀.₅Ge₀.₅ can't be kept on it here.", "With the passivant: Other charges were tried only in r²SCAN, which gave none that HSE06 took up. This cell can't show a shallow level.", "With the passivant: The defect may have further levels in its own layer's wider gap, since a charge whose orbital lies in the bands of Si₀.₅Ge₀.₅ can't be kept on it here.", "With the passivant: In charge 0 it lies 5.6 Å into the amorphous SiO₂ from interface 2, strained Si₀.₅Ge₀.₅(001) under SiO₂."], "conventions": "Edges, levels and orbitals count from each functional's own valence edge of Si₀.₅Ge₀.₅, where that layer comes nearest to the bare defect, though a lone interstitial inside that layer counts from the edge at its own place. A built-in field makes that edge vary with depth, which moves any energy that changes the charge. A binding energy is what it takes to remove the passivant, and a reaction energy is negative where passivation gives energy off. An energy at an edge or at mid-gap has the Fermi level there in Si₀.₅Ge₀.₅, and each defect in its lowest held charge. Atoms keep their numbers in the clean stack, added ones follow those, and z runs across the layers. Each near atom is at its periodic image nearest the defect, so a bond may cross the cell's edge. An IAO charge is an atom's charge in our DFT code's intrinsic atomic orbitals.", "band_edges_eV": {"HSE06": {"Si₀.₅Ge₀.₅": {"valence": 0.0, "conduction": 0.74}, "amorphous SiO₂": {"valence": -4.33, "conduction": 3.14}}, "HISS": {"Si₀.₅Ge₀.₅": {"valence": 0.0, "conduction": 0.98}, "amorphous SiO₂": {"valence": -4.87, "conduction": 3.67}}, "TASK": {"Si₀.₅Ge₀.₅": {"valence": 0.0, "conduction": 0.72}, "amorphous SiO₂": {"valence": -4.12, "conduction": 4.37}}, "r²SCAN": {"Si₀.₅Ge₀.₅": {"valence": 0.0, "conduction": 0.42}, "amorphous SiO₂": {"valence": -3.71, "conduction": 2.66}}, "G₀W₀ from HSE06, in the bulk crystal, on HSE06's scale, with no like correction to the defect's levels": {"known_error": "G₀W₀'s edges aren't shown to be better than the hybrids'. It has no vertex terms or vibrations, its gap of Si is 1.41 eV, or 26% over the 1.12 measured at room temperature, and a start from r²SCAN made seven crystals' gaps 6 to 15% narrower.", "Si₀.₅Ge₀.₅": {"valence": -0.55, "conduction": 0.43}}}, "binding_energy_eV": {"against 2 free H atoms": {"with both in charge 0": {"HSE06": 5.73, "HISS": 6.14, "r²SCAN": 5.86}, "at the valence edge": {"HSE06": 5.73, "HISS": 6.14, "r²SCAN": 5.86}, "at mid-gap": {"HSE06": 5.73, "HISS": 6.14, "r²SCAN": 5.86}, "at the conduction edge": {"HSE06": 5.73, "HISS": 6.14, "r²SCAN": 5.86}}, "against 2 separate atoms of interstitial H, as found at one place 5.4 Å into the amorphous SiO₂": {"at the valence edge, where HSE06 gives that the charge +1": {"HSE06": 3.86, "r²SCAN": 4.43}, "at mid-gap, where HSE06 gives that the charge +1": {"HSE06": 4.59, "r²SCAN": 4.57}, "at the conduction edge, where HSE06 gives that the charge −1": {"HSE06": 4.13, "r²SCAN": 4.15}}}, "reaction_energy_at_mid-gap_eV": {"exchanging atoms with H₂ molecules": {"HSE06": -1.2, "HISS": -1.62, "r²SCAN": -1.19}}, "effect on the gap of Si₀.₅Ge₀.₅": {"bare, it is neutral across the gap; with the passivant, it is neutral across the gap": ["HSE06", "HISS", "r²SCAN"]}, "lowest_held_charges_as_the_Fermi_level_rises_through_that_gap": {"bare": {"HSE06": ["0"], "HISS": ["0"], "TASK": ["0"], "r²SCAN": ["0"]}, "passivated": {"HSE06": ["0"], "HISS": ["0"], "r²SCAN": ["0"]}}, "charge_transition_levels_eV": {"bare": "No deep level was found.", "passivated": "No deep level was found."}, "agreement_of_the_functionals": {"spread_of_the_binding_energy_at_mid-gap": "0.41 eV, or 7% of HSE06's binding energy", "all_give_the_reaction_with_the_elements_one_sign": true, "all_give_one_effect_on_the_gap": true}, "bare_at_mid-gap_in_HSE06": [{"charge": "0", "net_spin_moment_mu_B": 0, "atoms": [{"atom": "Si118", "bonds_angstrom": {"O176": 1.612, "O194": 1.645, "O159": 1.651, "Si137": 2.517}, "bond_angles_degrees": [105.7, 105.9, 107.3, 107.7, 107.9, 121.7], "iao_charge": 1.4, "iao_charge_in_the_clean_stack": 1.86}, {"atom": "Si137", "bonds_angstrom": {"O198": 1.631, "O193": 1.637, "O201": 1.647, "Si118": 2.517}, "bond_angles_degrees": [102.2, 102.6, 109.5, 109.5, 112.8, 120.2], "iao_charge": 1.4, "iao_charge_in_the_clean_stack": 1.85}], "distances_across_the_defect_angstrom": {"Si118–Si137": 2.52}, "new_bonds_angstrom": {"Si118–Si137": 2.52}, "largest_move_of_a_host_atom_angstrom": {"within 5 Å": 0.42, "beyond": 0.4}, "included_correction_for_periodic_images_eV": 0.0}], "passivated_in_HSE06": [{"charge": "0", "net_spin_moment_mu_B": 0, "atoms": [{"atom": "H209", "bonds_angstrom": {"Si118": 1.459}, "iao_charge": -0.18}, {"atom": "H210", "bonds_angstrom": {"Si137": 1.463}, "iao_charge": -0.17}, {"atom": "Si118", "bonds_angstrom": {"H209": 1.459, "O159": 1.607, "O176": 1.616, "O194": 1.641}, "bond_angles_degrees": [107.9, 108.2, 109.1, 109.8, 110.1, 111.7], "iao_charge": 1.58, "iao_charge_in_the_clean_stack": 1.86}, {"atom": "Si137", "bonds_angstrom": {"H210": 1.463, "O201": 1.618, "O198": 1.619, "O193": 1.628}, "bond_angles_degrees": [104.9, 108.3, 108.6, 109.6, 110.7, 114.6], "iao_charge": 1.59, "iao_charge_in_the_clean_stack": 1.85}], "distances_across_the_defect_angstrom": {"Si118–Si137": 4.69}, "new_bonds_angstrom": {"Si118–H209": 1.46, "Si137–H210": 1.46}, "largest_move_of_a_host_atom_angstrom": {"within 5 Å": 1.4, "beyond": 0.2}, "included_correction_for_periodic_images_eV": 0.0, "near_atoms_angstrom": {"O176": [1.43, 0.59, -0.02], "Si118": [0.73, 0.36, 1.42], "H210": [-0.73, -0.38, -1.48], "O194": [0.32, -1.23, 1.53], "O159": [-0.56, 1.31, 1.53], "H209": [1.66, 0.71, 2.48], "Si137": [-1.6, -1.17, -2.36], "Si121": [2.96, 0.86, -0.45], "Si116": [0.33, -2.13, 2.87], "O193": [-1.67, -2.69, -1.77], "O179": [0.69, 2.42, -2.81], "O198": [-3.09, -0.54, -2.41], "O195": [3.76, 1.49, 0.8], "O201": [-1.05, -1.06, -3.87], "O146": [1.4, -1.39, 3.85], "O199": [3.38, 2.67, 3.16], "Si112": [4.47, 2.23, 2.04], "Si139": [2.87, -1.84, 4.36], "O185": [1.32, 2.45, 4.81], "Si129": [2.42, 3.47, 4.19], "O160": [3.73, -0.64, 5.0]}}], "hydrogen's_vibrations_in_r²SCAN": {"charge": "0", "stretches_with_only_that_bond's_atoms_moving_per_cm": [{"bond": "Si137–H210", "length_angstrom": 1.463, "with_H": {"harmonic": 2328, "anharmonic_fundamental": 2266}, "with_D": {"harmonic": 1675, "anharmonic_fundamental": 1643}}], "harmonic_modes_of_its_H_with_all_other_atoms_held_per_cm": [809, 847, 855, 899, 2291, 2316], "their_zero_point_energy_eV": {"H": 0.497, "D": 0.352}}, "higher_forms_with_the_passivant": {"charge 0": {"r²SCAN": [{"eV_higher": 0.23, "net_spin_moment_mu_B": 0, "new_bonds_angstrom": {"Si118–H210": 1.46, "Si137–H209": 1.46}}, {"eV_higher": 2.13, "net_spin_moment_mu_B": 0, "new_bonds_angstrom": {"Si118–Si140": 2.43, "Si137–H209": 1.46, "O159–H210": 0.96}, "broken_bonds_angstrom": {"Si140–O159": 3.02}}]}}, "run_times": ["r²SCAN relaxation in our DFT code, 34 runs (207 to 209 atoms): 57 to 591 s each on 16 vCPUs (AMD EPYC, AMD EPYC 9755, Intel Xeon, Intel Xeon 6975P-C).", "search of the defect's forms with the learned potential PET-MAD, 6 runs (207 to 209 atoms): 138 to 589 s each on 16 vCPUs (AMD EPYC, Intel Xeon).", "r²SCAN single point with a search for lower states in our DFT code, 7 runs (207 to 209 atoms): 113 to 579 s each on 16 vCPUs (AMD EPYC, AMD EPYC 9755, Intel Xeon, Intel Xeon 6975P-C, Intel Xeon Platinum 8259CL).", "r²SCAN rough single points on the proposed forms in our DFT code, 14 runs (207 to 209 atoms): 60 to 610 s each on 16 vCPUs (AMD EPYC, AMD EPYC 9755, Intel Xeon, Intel Xeon 6975P-C, Intel Xeon Platinum 8259CL).", "relaxations with a learned potential, and not DFT, 12 runs (207 to 209 atoms): 5 to 15 s each on one shared H100.", "HSE06 relaxation in our DFT code, 6 runs (207 to 209 atoms): 261 to 2,165 s each on 16 vCPUs (AMD EPYC, AMD EPYC 9755, Intel Xeon).", "HSE06 single point with a search for lower states in our DFT code (208 atoms): 31 s on one H200.", "HSE06 single point with a search for lower states in our DFT code, 2 runs (207 to 209 atoms): 34 to 36 s each on one H100.", "HISS single point with a search for lower states in our DFT code, 3 runs (207 to 209 atoms): 48 to 64 s each on one H100.", "TASK single point with a search for lower states in our DFT code (207 atoms): 12 s on one H100.", "TASK single point with a search for lower states in our DFT code (208 atoms): 99 s on 16 vCPUs (AMD EPYC).", "r²SCAN relaxation in our DFT code, 11 runs (208 to 209 atoms): 11 to 20 s each on one H100.", "r²SCAN single point with a search for lower states in our DFT code (209 atoms): 11 s on one H100.", "HSE06 relaxation in our DFT code (209 atoms): 15 s on one H100.", "r²SCAN displacements of hydrogen in our DFT code (209 atoms): 692 s on 16 vCPUs (Intel Xeon 6975P-C).", "HSE06 single point with a search for lower states in our DFT code, 3 runs (209 atoms): 479 to 633 s each on 32 vCPUs (AMD EPYC)."]}